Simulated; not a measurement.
{"formula": "Ca3Zn2Ge2", "space_group": "C2/m", "property": "orbital make-up of the electronic states", "method": {"name": "r²SCAN, with Löwdin's projections of the states", "program": "our DFT code", "known_error": "In our tests on 61 crystals, our DFT code and VASP agreed within 0.05 eV on a centre and 1 point on a share nine times in ten, but another choice of orbitals often changes a share by 10 to 60% of itself, and typically moves a centre by 0.1 eV, or by 0.3 for an early metal's d and 0.7 for a metal's p."}, "notes": ["Our DFT code projects the states on free atoms' orbitals, made orthogonal by Löwdin's method, and our own script averages over energy, so counts and shares are approximate.", "A shell's centre is the mean energy of the middle 80% of its filled states, over all its element's atoms, and its marks are the means around their 10% and 90% points. Its count includes its share of the bonds, so a formally empty shell has one too.", "In our tests against measurement (in arXiv:1505.05245 and arXiv:2007.11150), r²SCAN put the d states of Zn and Cd 1.6 to 3.2 eV too high.", "Energies are from the Fermi level, and states are counted down to −17 eV. A shell may have gaps between its marks, so its centre is a mean and needn't be a level. Weight in a distant band can pull a mark far out, and the centre too.", "Densities of states are of both spins, and are converged to about 5%, except beside narrow peaks and in dips. Those at the Fermi level are averaged over about 0.1 eV, so beside a steep edge they take in its tail.", "The rest of the states lies in shells that aren't named, such as most elements' outer s, or in no orbital, as between the atoms. Most metals' empty p shells aren't projected on, so their neighbours' counts and shares take in part of that weight.", "The empty d shell of Ca is projected on for the shares, and not for the counts.", "The d shell of Ca is wide enough to take in part of the neighbours' states, so its weight at the Fermi level can be too high."], "values": {"filled_shells": {"Zn 3d": {"electrons_per_atom": 10.0, "centre_eV": -7.51, "lower_mark_eV": -7.8, "upper_mark_eV": -7.2}, "Ge 4s": {"electrons_per_atom": 1.7, "centre_eV": -8.2, "lower_mark_eV": -9.7, "upper_mark_eV": -4.3}, "Ge 4p": {"electrons_per_atom": 4.0, "centre_eV": -2.01, "lower_mark_eV": -4.6, "upper_mark_eV": -0.7}}, "states_at_the_fermi_level_per_eV_per_atom": 0.36, "mean_states_per_eV_per_atom_in_ranges_from_the_fermi_level": {"−1.5 to 0 eV": 0.47, "−0.3 to 0 eV": 0.35, "0 to 0.3 eV": 0.41, "0 to 1.5 eV": 0.46}, "shares_at_the_fermi_level_percent": {"Ca 3d": 38, "Ge 4p": 29, "Ge 4s": 3, "the rest": 30}, "states_at_the_fermi_level_per_eV_per_atom_of_its_element": {"Ca 3d": 0.32, "Zn 3d": 0.006, "Ge 4s": 0.034, "Ge 4p": 0.37}}, "structure": {"cell": {"a": 10.743, "b": 4.52, "c": 7.085, "beta": 108.78}, "sites": [["Ca", "2a", 0, 0, 0], ["Ca", "4i", 0.166, 0, 0.6197], ["Zn", "4i", 0.3085, 0, 0.063], ["Ge", "4i", 0.4673, 0, 0.6699]], "relaxed_in": "r²SCAN", "starting_structure": "a calculated one from the Alexandria database"}, "ground_state": {"method": "r²SCAN", "program": "our DFT code", "energy_above_hull_meV_per_atom": 65, "magnetic_order": "none"}, "notes_on_the_results": {"notes": ["Within 1.5 eV of the Fermi level the density of states, per eV and atom and averaged over about 0.1 eV, is highest (0.74) at −1.40 eV. It stays above half of that from −2.48 to −0.63 eV, which reaches beyond those 1.5 eV. Within 1.5 eV of the Fermi level it is lowest (0.27) at −0.35 eV."]}, "run_times": {"this_property": ["Our DFT code, r²SCAN single point with density of states, 2 runs (7 atoms, 486 k-points, 2,560-point k-mesh for the density of states): 31 to 34 s each on 16 vCPUs (AMD EPYC).", "Of these, the runs added for the analysis of the shells (methods run: r²SCAN) used 8.3 vCPU-minutes.", "Of these, the runs added for the analysis of the Fermi level (methods run: r²SCAN) used 9.1 vCPU-minutes.", "A calculation may also rest on runs that weren't added for it."]}}